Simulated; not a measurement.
{"formula": "Rb3ErF6", "space_group": "Fm-3m", "property": "refractive index and optical absorption", "method": {"name": "r²SCAN by independent particles, moved to HSE06's gap, without excitons, local fields, phonons or spin–orbit coupling", "program": "our DFT code", "known_error": "We have no test with 4f electrons held in the core, and in our tests on 54 other crystals with direct gaps over 1.2 eV, it missed the refractive index measured below the gap by 3% on average."}, "notes": ["The 4f electrons of Er are held in the core, so every transition from or to them is missing, and the real crystal can absorb light below these onsets.", "The onsets rest on HSE06's gap, which is too narrow in such halides, and leave out excitons, which lower a real edge and so take back part of that error. In our tests on five, that gap lay from 1.5 eV under the measured edge of absorption to 0.3 above it.", "The remaining notes are on the crystal's structure and ground state.", "Er is calculated as trivalent, with its 4f electrons held in the core, so their moment and levels are left out. Its PAW file is pslibrary's, regenerated with an added f projector that was set by agreement with VASP.", "The gap in r²SCAN is usually too narrow, but the 4f levels that are left out, above all Pr's and Tb's, can really lie inside a wide gap, and make the real one narrower still."], "values": {"refractive_index_at_long_wavelengths": 1.41, "electronic_permittivity": 1.98, "refractive_index_at_589_nm": 1.41, "abbe_number": 94, "onset_of_direct_absorption_at_1_per_μm_eV": 7.92, "onset_above_band_gap_eV": 0.05, "onset_of_direct_absorption_at_10_per_μm_eV": 9.12, "direct_absorption_at_589_nm_per_μm": 0, "efficiency_of_an_ideal_solar_cell_0.5_μm_thick_by_direct_absorption_percent": 0.0}, "structure": {"cell": {"a": 9.51}, "sites": [["Rb", "4a", 0, 0, 0], ["Rb", "8c", 0.25, 0.25, 0.25], ["Er", "4b", 0.5, 0.5, 0.5], ["F", "24e", 0.2759, 0, 0]], "relaxed_in": "r²SCAN", "starting_structure": "a calculated one from the Materials Project"}, "ground_state": {"method": "r²SCAN", "program": "our DFT code", "energy_above_hull_meV_per_atom": 57, "magnetic_order_without_4f_moments": "none"}, "notes_on_the_results": {"notes": ["Every transition is moved up by 1.22 eV, which makes the least direct gap 7.89 eV, as in HSE06. That is also its band gap, to within 0.02 eV.", "The transition across r²SCAN's least direct gap, at Γ, is allowed: its Kane energy 2|p|²/m is 2.09 eV, as a mean over polarisations. That is summed over the 3 transitions within about 0.03 eV of the lowest.", "Up to 15 eV, the mean ε₂, smoothed by 0.1 eV, has peaks of 3.6 at 11.6 eV and 0.70 at 13.4 eV.", "The remaining notes are on the crystal's structure and ground state.", "Another structure of this formula, one from Alexandria in space group P2_1/c, lies 52 meV per atom below the crystal."]}, "run_times": {"this_property": ["Our DFT code, HSE06 single point with band energies, 2 runs (10 atoms, 3×3×3 k-mesh): 9 s (bands at 1 k-point) and 17 s (bands at 3 k-points) on 16 vCPUs (AMD EPYC).", "Our DFT code, r²SCAN single point with independent-particle optics (10 atoms, 5×5×5 k-mesh, 93 bands, k·p interpolation between the k-points): 23 s on 4 vCPUs (Intel Xeon).", "Our DFT code, r²SCAN single point with independent-particle optics (10 atoms, 5×5×5 k-mesh, 1 k-point for the optics, 35 empty bands): 8 s on 4 vCPUs (Intel Xeon).", "Together these used 9.0 vCPU-minutes."]}}